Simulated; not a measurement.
{"formula": "MgHg2CdSe4", "space_group": "I-42m", "property": "lattice thermal conductivity", "of": {"temperature_K": 300}, "method": {"name": "the phonons' Boltzmann equation with three-phonon, four-phonon and isotope scattering, and wave-like tunnelling between branches, on forces from r²SCAN+rVV10", "program": "The DFT code, phono3py 4.13 and FourPhonon 1.3, with our own scripts for the force constants", "known_error": "In our test of r²SCAN near 300 K on 7 crystals with such strongly damped phonons, it was typically a factor of 1.4 from the measured value, and mostly too low."}, "notes": ["Mg and Hg are ordered here on sites with like surroundings, over which a real sample may mix them at random. The conductivity is the ordered model's. Scattering by disorder is left out, so the disordered alloy's may be several times lower, above all where it mixes unlike masses.", "The conductivity is a mean over directions, for the perfect lattice as it is at 0 K, whether or not that survives to this temperature.", "The force constants were fitted to the forces in 140 randomly displaced supercells, with Born charges found by perturbation theory with r²SCAN.", "The strongest bonds set the cubic forces' share, which says little of a loosely held atom.", "The carriers' medians are weighted by the heat that each mode carries, and that of the free path needn't be the product of the other two. These medians follow whichever modes still carry the heat, so more scattering can raise them.", "Branches are counted from the lowest at each wavevector.", "The phonons' mesh has 1,210 wavevectors, and a listed mode's share of the heat is that of all its equivalent wavevectors together. The modes nearest Γ also stand for the longer waves that the mesh misses, so their shares, and those of the lowest frequencies, depend on the mesh. The four-phonon rates are sampled at random, so the lifetime and share of a mode that is scattered mostly that way can be far off.", "Tunnelling between branches is in the conductivity, and is left out of the shares of the heat and of the medians.", "The grains' walls are taken to scatter every phonon. The values by axis within one grain have the bulk crystal's tunnelling.", "Wavevectors q are in the reciprocal axes of the conventional cell.", "The values leave out spin–orbit coupling.", "The remaining notes are on the crystal's structure and ground state.", "Without spin–orbit coupling, a narrow gap in r²SCAN+rVV10 of a compound of Sb, Te, Hg or Tl can be too wide as well as too narrow."], "caution": "Some of these results are doubtful; see the notes after them.", "values": {"conductivity_W_per_m_K": 0.57, "conductivity_by_axis_W_per_m_K": {"a": 0.68, "b": 0.68, "c": 0.36}, "isotopically_pure_conductivity_W_per_m_K": 0.58, "conductivity_in_100_nm_grains_W_per_m_K": 0.51, "conductivity_by_axis_within_one_100_nm_grain_W_per_m_K": {"a": 0.6, "b": 0.6, "c": 0.33}, "frequency_below_which_heat_is_carried_in_100_nm_grains_cm-1": {"50%": 48, "90%": 81}, "percent_of_heat_by_the_lowest_three_branches_in_100_nm_grains": 35, "lattice_thermal_diffusivity_mm2_per_s": 0.41, "isochoric_heat_capacity_MJ_per_m3_K": 1.41, "heat_carriers": {"median_free_path_nm": 5.3, "median_speed_km_per_s": 1.4, "median_lifetime_ps": 3.5, "percent_of_heat_capacity_that_carries_half_the_heat": 2.3}, "frequency_below_which_heat_is_carried_cm-1": {"50%": 42, "90%": 80}, "percent_of_heat_by_frequency_cm-1": {"0 to 20": 31, "20 to 40": 18, "40 to 60": 26, "60 to 80": 15, "80 to 100": 5, "100 to 120": 1, "over 120": 4}, "percent_of_heat_by_branch": {"1": 15, "2": 17, "3": 9, "4": 4, "5": 2, "6": 2, "7 to 24": 50}, "modes_that_carry_the_most_heat": [{"branch": 2, "at": "q = (1/11, 0, 0)", "equivalent_wavevectors": 4, "frequency_cm-1": 8, "speed_km_per_s": 1.6, "lifetime_ps": 100, "percent_of_heat": 6.1}, {"branch": 1, "at": "q = (1/11, 0, 0)", "equivalent_wavevectors": 4, "frequency_cm-1": 7, "speed_km_per_s": 1.3, "lifetime_ps": 56, "percent_of_heat": 2.3}, {"branch": 1, "at": "q = (1/11, 0, 1/5)", "equivalent_wavevectors": 8, "frequency_cm-1": 8, "speed_km_per_s": 0.99, "lifetime_ps": 44, "percent_of_heat": 1.9}, {"branch": 2, "at": "q = (2/11, 1/11, 1/5)", "equivalent_wavevectors": 16, "frequency_cm-1": 16, "speed_km_per_s": 1.6, "lifetime_ps": 12, "percent_of_heat": 1.9}, {"branch": 2, "at": "q = (1/11, 1/11, 0)", "equivalent_wavevectors": 4, "frequency_cm-1": 14, "speed_km_per_s": 1.8, "lifetime_ps": 23, "percent_of_heat": 1.6}, {"branch": 1, "at": "q = (2/11, 0, 1/5)", "equivalent_wavevectors": 8, "frequency_cm-1": 14, "speed_km_per_s": 1.5, "lifetime_ps": 17, "percent_of_heat": 1.2}, {"branch": 1, "at": "q = (2/11, 1/11, 1/5)", "equivalent_wavevectors": 16, "frequency_cm-1": 15, "speed_km_per_s": 1.3, "lifetime_ps": 10, "percent_of_heat": 1.1}, {"branch": 2, "at": "q = (2/11, 0, 0)", "equivalent_wavevectors": 4, "frequency_cm-1": 16, "speed_km_per_s": 1.4, "lifetime_ps": 33, "percent_of_heat": 1.1}], "heat_capacity_weighted_anharmonic_linewidth_percent_of_frequency": 7.1, "that_linewidth_without_four_phonon_scattering_percent": 4.7, "cubic_forces_at_classical_thermal_displacements_percent_of_harmonic": 26, "four_phonon_percent_of_heat_carrying_phonons_scattering": 44, "tunnelling_percent_of_conductivity": 21}, "structure": {"cell": {"a": 6.097, "c": 12.075}, "sites": [["Mg", "2a", 0, 0, 0], ["Hg", "4d", 0, 0.5, 0.25], ["Cd", "2b", 0, 0, 0.5], ["Se", "8i", 0.2445, 0.2445, 0.1208]], "relaxed_in": "r²SCAN+rVV10", "starting_structure": "a calculated one from the Alexandria database"}, "ground_state": {"method": "r²SCAN+rVV10", "program": "dft", "energy_above_hull_meV_per_atom": 28, "magnetic_order": "none"}, "notes_on_the_results": {"notes": ["The conductivity would be 95% higher without four-phonon scattering, and unchanged in the relaxation-time approximation. The rise without four-phonon scattering is more than those collisions' share suggests, partly since it rests on modes with little other scattering, which are sampled coarsely.", "Our own correction for the longest sound waves, which phono3py's mesh samples poorly, gives 7% of the conductivity.", "Tunnelling isn't calculated again for the mean values without four-phonon scattering, with one isotope of each element and in grains, but is held at 0.12 W/(m K).", "By the fitted force constants, the lowest optical mode at Γ is 20 cm⁻¹, moving the atoms mostly along c, with 88% of its kinetic energy on Hg and 12% on Se; and the lowest mode of the waves that double the cell, at the zone-boundary point q = (0, 0, 1), is 7 cm⁻¹, moving the atoms mostly along c, with 85% of its kinetic energy on Hg and 15% on Se. Under 40 cm⁻¹ the fit can be off by tens of cm⁻¹, and can hide a weak instability.", "At 300 K its phonons are strongly damped. Heat then also shifts their frequencies, which is left out, and can change the value by a third or more.", "In its harmonic spectrum, by frozen waves, a mode at Γ or on the zone's boundary is too soft, beside the calculation's noise, to be sure of its frequency or that it's real."]}, "run_times": {"this_property": ["Drawing of randomly displaced supercells: 1 s on 4 vCPUs (AMD EPYC).", "r²SCAN+rVV10 single point, 128 runs: from 9 s (24 atoms, 12 k-points) to 41 s (40 atoms, 16 k-points) on 16 vCPUs (AMD EPYC), summing to 34 min.", "r²SCAN+rVV10 single point, 16 runs (24 atoms, 9 k-points): 22 to 35 s each on 4 vCPUs (AMD EPYC), summing to 7.2 min.", "r²SCAN DFPT permittivity and Born charges with their ground state (8 atoms, 200 k-points, further k-points of its own for the field's response): 44 s on 16 vCPUs (AMD EPYC).", "phono3py and FourPhonon, phonon Boltzmann transport with three-phonon scattering and randomly sampled four-phonon processes, after a fit of force constants to given forces (8 atoms, 1,210 three-phonon q-points): 3.4 min on 16 vCPUs (Intel Xeon).", "Together these used 11 vCPU-hours."]}}